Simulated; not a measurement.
{"fragment": "CpH", "formula": "C5H6", "abbreviations": {"CpH": "cyclopentadiene, C5H6"}, "face": "HfN(100)", "about": "Part of a network of reactions for the thermal atomic layer deposition of HfN on itself. The slab was cut from the crystal at rev-vdW-DF2's lattice (a = 4.529 Å), and is 6.9 Å thick, with its lowest 50% of atoms held and Hf and N outermost. In rev-vdW-DF2 it had the lowest surface energy of 6 endings with the film's own formula, of 6 low-index faces that aren't polar, each in its smallest cell. In rev-vdW-DF2's tests of this slab with Cl, CO and an adatom, a finer k-mesh than the energies' moved an energy of adsorption by up to 0.02 eV (1.1%), a wider cell (where the site was the same) by 0.01 eV (0.6%), and more held layers by 0.07 eV (3.0%), where the percentages are of those energies' mean size. Its low work function can bring the program's warning of density in the vacuum, but 7.5 Å more vacuum moved the energies of NH₃, NH₂ and Br by at most 0.001 eV (0.1% of their binding). Vibrations are taken on a rigid slab, so by the reduced mass the stretch of a bond to one of its N, other than H's, can be a quarter or more too low.", "method": "Plane-wave PAW DFT. rev-vdW-DF2 made the structures and vibrations, from starts that learned potentials proposed, and r²SCAN+rVV10, optB88-vdW and RPBE are single points on those structures. optB88-vdW is close kin to rev-vdW-DF2, so their agreement shows little, and RPBE has no dispersion, so it binds large fragments too weakly. A star marks what is adsorbed. Each fragment is alone in its cell on a clean face, where a film that grows is crowded and rough. Energies are electronic, with no zero-point energy unless they say so. The slab is Hf40N40, with its lowest 40 atoms held, in a cell of 1.03 nm² by 25 Å, with a dipole correction. Its k-mesh is 2×2 shifted for structures and 3×3 for energies, which are extrapolated from a Gaussian smearing of 0.2 eV. Each energy had a search for lower electronic states. rev-vdW-DF2's also tested for a magnet, and the other methods have spin only where it found one. Free molecules and solids were relaxed in rev-vdW-DF2 too, in cells and meshes of their own, and each method has one cutoff for them and the slab. Atoms count as bonded within 1.22 times the sum of their covalent radii plus 0.1 Å, and hollows of different stacking aren't told apart. Wavenumbers are with the slab held still, so by the reduced mass the stretch of a bond to one of its atoms is too low, by up to about half where that atom is much the lighter.", "search": "The learned potential PET-MAD relaxed 112 starts, which were made by docking it at random sites. It then tried 96 changes to the lowest. Another learned potential relaxed 144 more starts. DFT relaxed 5 of the proposed structures.", "known_errors": ["Against 9 binding energies of H, O and small molecules on Ru, Rh and Ir, derived from measurements, the mean absolute error was 0.33 eV (29% of the mean size) in rev-vdW-DF2, 0.49 (43%) in r²SCAN+rVV10, 0.33 (29%) in optB88-vdW and 0.29 (25%) in RPBE. In rev-vdW-DF2, all of them were too strong. RPBE's error is mostly that of NH₃ and two alkanes, which it binds too weakly or not at all. In rev-vdW-DF2, 7 differences between them of over 0.2 eV (0.61 on average) were 25% off, and 100% had the right sign. So rev-vdW-DF2 missed our pass mark (0.2 eV and 25%, with differences under 50% off and 85% right in sign). Trends between faces are barely tested. No measured case had a halogen, a precursor or a large ligand, or was on Mo or a compound.", "A random 75 early fragments were searched again, about three times as hard and from another seed. In rev-vdW-DF2 that found a state over 0.1 eV lower (3% of a mean formation energy) in 6 of them, by at most 0.8 eV. The larger ones among them had had about 50 to 65 starts on PET-MAD, where later ones have 112."], "adsorption_energy_eV": {"reaction": "CpH(g) → CpH*", "rev-vdW-DF2": -1.72, "r²SCAN+rVV10": -2.26, "optB88-vdW": -1.93, "RPBE": -0.63, "range": "1.63 eV, 100% of their mean size (0.54 eV without RPBE)", "signs": "agree"}, "formation_energy_eV": {"reaction": "5 CH4(g) → CpH* + 7 H2(g)", "rev-vdW-DF2": 4.28, "r²SCAN+rVV10": 4.5, "optB88-vdW": 4.05, "RPBE": 5.87, "range": "1.82 eV, 39% of their mean size (0.45 eV without RPBE)", "signs": "agree"}, "desorption": {"about": "Whole, by detailed balance with an ideal gas, assuming that every collision sticks with no barrier, on 15 sites a nm². It may react sooner. The adsorbate's atoms vibrate harmonically on a rigid slab, with imaginary modes and those under 50 cm⁻¹ raised to that, which understates the entropy of what is loosely bound.", "°C": [200, 300, 400], "rev-vdW-DF2_zero_point_change_on_adsorbing_eV": -0.03, "free_energy_of_adsorption_at_10_Pa_eV": {"rev-vdW-DF2": [-0.41, -0.13, 0.15], "r²SCAN+rVV10": [-0.94, -0.67, -0.39], "optB88-vdW": [-0.61, -0.33, -0.06], "RPBE": [0.69, 0.97, 1.24]}, "log10_rate_constant_per_s": {"rev-vdW-DF2": [-0.3, 2.8, 5.0], "r²SCAN+rVV10": [-6.1, -1.9, 1.0], "optB88-vdW": [-2.5, 1.0, 3.5], "RPBE": [11.4, 12.5, 13.2], "range": [17.5, 14.4, 12.2], "range_without_RPBE": [5.8, 4.7, 4.0]}}, "in_rev-vdW-DF2": {"bonded": "C to 1 Hf (×4); H to 1 Hf", "bonds_to_the_slab_Å": {"C1–Hf(s)": [2.73], "C3–Hf(s)": [2.72], "C5–Hf(s)": [2.4], "H9–Hf(s)": [2.22], "C10–Hf(s)": [2.4]}, "own_bonds_Å": {"C1–C3": 1.37, "C3–C5": 1.49, "C5–C7": 1.57, "C1–C10": 1.49, "C7–C10": 1.57}, "bader_charge_e": -1.19, "bader_charges_e": {"C1": -0.16, "C3": -0.16, "C5": -0.35, "C7": 0.06, "C10": -0.35}, "work_function_eV": {"clean": 2.87, "with_it": 3.17}, "d_band_centre_of_the_bonded_atoms_when_clean_eV": 1.44, "largest_move_of_a_slab_atom_Å": 0.24, "wavenumbers_cm-1": "105 115 152 236 302 308 431 522 655 715 756 789 841 853 863 951 971 974 980 1021 1066 1144 1221 1229 1311 1455 1480 2610 2856 2898 2904 3043 3065", "poses_and_their_eV_above_it_on_the_structures_mesh": [["C to 1 Hf (×4); H to 1 Hf", 0.0], ["C to 1 Hf (×2)", 0.19], ["C to 1 Hf (×2); C to 2 Hf (×2)", 0.31]], "structure_Å": "C1 0.00 0.00 2.44; H2 0.95 0.52 2.62; C3 -1.23 0.62 2.44; H4 -1.37 1.69 2.61; C5 -2.36 -0.34 2.30; H6 -3.14 -0.14 3.05; C7 -1.63 -1.70 2.57; H8 -1.79 -2.01 3.62; H9 -2.07 -2.58 2.02; C10 -0.10 -1.48 2.30; H11 0.52 -1.99 3.06; Hf(s) -0.24 1.06 -0.06; Hf(s) -3.24 0.02 0.10; Hf(s) -2.28 -3.01 -0.14; Hf(s) 0.72 -1.96 0.10"}, "run_times": ["a search for a fragment's poses with the learned potential PET-MAD (91 atoms): 639 s on 16 vCPUs (Intel Xeon).", "relaxations with a learned potential, and not DFT (91 atoms): 17 s on one shared H100.", "rev-vdW-DF2 relaxation of a slab, 6 runs (80 to 91 atoms): 41 to 374 s each on 16 vCPUs (AMD EPYC, Intel Xeon).", "rev-vdW-DF2 single point on a slab, with a search for lower electronic states, 3 runs (80 to 91 atoms): 50 to 641 s each on 16 vCPUs (AMD EPYC, Intel Xeon).", "r²SCAN+rVV10 single point on a slab, with a search for lower electronic states, 2 runs (80 to 91 atoms): 185 to 294 s each on 16 vCPUs (AMD EPYC).", "optB88-vdW single point on a slab, with a search for lower electronic states, 2 runs (80 to 91 atoms): 68 to 208 s each on 16 vCPUs (AMD EPYC, Intel Xeon).", "RPBE single point on a slab, with a search for lower electronic states, 2 runs (80 to 91 atoms): 60 to 71 s each on 16 vCPUs (AMD EPYC).", "rev-vdW-DF2 force constants of an adsorbate by finite differences in the DFT code, 2 runs (91 atoms): 925 to 1,152 s each on 16 vCPUs (AMD EPYC)."]}